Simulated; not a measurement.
{"formula": "Ca4Pd7Au6", "space_group": "Im-3m", "property": "plasma frequency and Fermi velocity", "method": {"name": "r²SCAN", "program": "The DFT code and BoltzTraP2 26.3.1", "known_error": "In our tests on 28 metals, its plasma frequencies missed the measured ones by 13% in the median and were mostly too high, most of all in the magnets Fe and FeSn, at 1.7 and 2.6 times the measured."}, "notes": ["BoltzTraP2 interpolated the bands from 444 irreducible k-points. The sums over the Fermi surface are at 300 K, without spin–orbit coupling. The plasma frequency is Drude's, unscreened. All electrons are taken to have one mean free path λ, which isn't calculated. Correlations that make electrons heavier are left out."], "structure": {"cell": {"a": 8.648}, "sites": [["Ca", "8c", 0.25, 0.25, 0.25], ["Pd", "2a", 0, 0, 0], ["Pd", "12d", 0.25, 0, 0.5], ["Au", "12e", 0.304, 0, 0]], "relaxed_in": "r²SCAN", "starting_structure": "a calculated one from the Alexandria database"}, "values": {"plasma_frequency_eV": 4.04, "rms_fermi_velocity_1e5_m_per_s": 6.68, "resistivity_times_mean_free_path_1e-16_ohm_m2": 21.3}, "ground_state": {"method": "r²SCAN", "program": "dft", "energy_above_hull_meV_per_atom": 40, "magnetic_order": "none"}, "notes_on_the_results": {"notes": ["On their own k-mesh, these sums have 0.27 states per eV and atom at the Fermi level."]}, "run_times": {"this_property": ["r²SCAN single point with band energies (17 atoms, 6×6×6 k-mesh, bands at 20 k-points): 33 s on 4 vCPUs (Intel Xeon).", "r²SCAN single point with band energies, 8 runs (17 atoms, 6×6×6 k-mesh): from 12 s (bands at 35 k-points) to 63 s (bands at 320 k-points) on 16 vCPUs (Intel Xeon), summing to 6.0 min.", "BoltzTraP2, band interpolation and Boltzmann transport, 5 runs (17 atoms, 9 bands): from 5 s (20 irreducible k-points) to 11 s (195 irreducible k-points) on 4 vCPUs (Intel Xeon), summing to 39 s.", "Together these used 1.7 vCPU-hours."]}}